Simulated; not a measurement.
{"material": "amorphous Zn₆₀Sn₃₀In₁₀ oxide", "family": "amorphous oxide semiconductors", "design": {"base": "Zn", "second": "In", "second_percent": 10, "third": "Sn", "third_percent": 30, "fourth": null, "fourth_percent": 0}, "nominal_atomic_percent": {"In": 4.26, "O": 57.45, "Sn": 12.77, "Zn": 25.53}, "method": "One cell of this glass, which learned potentials quenched from the melt and DFT then relaxed. One cell's values scatter about the glass's. Springs kept the hot anions from pairing. So fast a quench leaves more disorder than a real glass has, and the composition may really crystallise or unmix. VASP then calculated the cells in r²SCAN+rVV10 at one k-point, without spin. A cell counts as relaxed if no force is over 0.15 eV/Å. A learned potential proposes how the ions follow a strain or a field, and directions in which it slides are pinned. That can leave one cell's modulus a fifth too high. The moduli are Voigt's averages, an upper bound. Neighbours are counted within 1.32 times the cation's usual distance to its three nearest anions, and their means are over the cations. The mean bond length averages each kind of bond's median. The formation energy is from the elements' crystals and molecules, whose runs had their own cutoff and k-meshes, with no correction. The electrons' responses are plain r²SCAN's. The spectrum is of independent electrons on a finer mesh, with the empty bands raised by HSE06's shift. Tauc's line is fitted where α is 30,000 to 200,000 per cm, and no gap is given where it ends well below the cells' lowest transitions. The index is at 633 nm, from ε∞ in a finite field, with that spectrum's dispersion.", "check_against_measurements": {"summary": "Against measurements on dense films and bulk glasses of oxides and oxynitrides, this method's mean error, and its root-mean-square error in a change, were: density 1% low and 5% (45 cases); Young's modulus 18% low and 21% (29 cases); index 1% high and 3% (34 cases); dielectric constant κ 3% low and 37% (76 cases); Tauc gap 13% low and 23% (31 cases, and 1 with no value). Over amorphous materials of all sorts, they were 1% high and 2% for 50 bond lengths, and 1% high and 13% for 53 coordination numbers. No formation energy or thermal conductivity was compared.", "properties": {"density": {"bar": "met", "least_change_taken_as_resolved": "12%"}, "Young's modulus": {"bar": "missed, with an error in a change of 21% (23% among films), against a bar of 11% and 64% for predicting no change", "least_change_taken_as_resolved": "26%"}, "refractive index": {"bar": "missed, with an error in a change of 4.1% among films, against a bar of 3.5% and 19% for predicting no change", "least_change_taken_as_resolved": "7%"}, "dielectric constant κ": {"bar": "missed, with an error in a change of 37% (45% among films), against a bar of 15% and 90% for predicting no change", "least_change_taken_as_resolved": "57%"}, "mean bond length": {"bar": "missed, with an error in a change of 2.7% among films, against a bar of 2% and 22% for predicting no change", "least_change_taken_as_resolved": "4%"}, "mean coordination number": {"bar": "missed, with an error in a change of 13% (15% among films), against a bar of 10% and 69% for predicting no change", "least_change_taken_as_resolved": "17%"}}}, "atoms_in_the_cell": {"In": 6, "O": 58, "Sn": 12, "Zn": 25}, "density_g_per_cm3": 6.218, "youngs_modulus_gpa": 117.614, "mean_coordination": 4.907, "mean_bond_length_angstrom": 2.062, "formation_energy_ev_per_atom": -1.674, "bulk_modulus_gpa": 120.483, "shear_modulus_gpa": 43.974, "failures": [], "structure_from_the_learned_potential": {"cubic_cell_side_angstrom": 10.791, "positions_angstrom": {"In": [[1.511, 2.151, 8.741], [7.987, 7.922, 9.837], [4.485, 3.873, 9.0], [5.43, 6.969, 4.23], [5.066, 6.328, 0.46], [1.799, 9.858, 7.661]], "O": [[5.967, 5.382, 9.416], [8.376, 9.739, 8.758], [3.683, 6.028, 4.902], [10.016, 4.783, 5.862], [0.143, 1.742, 4.286], [0.112, 9.297, 6.729], [4.647, 0.122, 1.717], [1.619, 4.479, 2.349], [9.872, 8.794, 0.029], [8.735, 3.253, 0.714], [6.706, 1.879, 2.834], [4.698, 8.706, 3.218], [8.827, 1.522, 9.073], [9.963, 0.724, 1.497], [3.213, 2.404, 9.962], [5.069, 3.345, 4.302], [0.546, 0.419, 9.487], [10.603, 9.66, 3.719], [1.618, 7.605, 3.116], [5.186, 0.544, 4.983], [1.441, 6.663, 5.952], [7.407, 6.988, 3.71], [6.031, 5.305, 6.058], [3.869, 8.066, 0.355], [4.208, 2.83, 1.675], [9.527, 7.346, 2.456], [3.09, 4.982, 7.631], [8.243, 7.176, 7.792], [6.68, 7.799, 0.729], [2.513, 9.179, 5.669], [5.348, 10.641, 9.931], [7.495, 9.907, 2.881], [2.693, 0.823, 3.817], [6.65, 4.865, 1.269], [7.703, 0.094, 0.209], [0.751, 3.596, 10.349], [0.346, 2.93, 7.286], [2.511, 1.046, 7.059], [7.881, 9.591, 5.662], [1.533, 9.729, 1.542], [5.955, 8.109, 8.656], [5.074, 8.191, 5.959], [4.456, 6.015, 2.449], [6.162, 2.575, 9.898], [9.676, 7.551, 5.165], [8.329, 4.191, 3.917], [4.912, 2.968, 7.15], [0.412, 5.714, 8.401], [3.424, 5.082, 10.491], [1.573, 1.692, 1.292], [8.311, 4.216, 8.33], [8.709, 5.954, 10.581], [2.256, 3.711, 5.395], [6.186, 0.299, 7.373], [1.043, 6.669, 0.21], [2.966, 7.897, 8.331], [2.885, 10.318, 9.352], [8.134, 2.256, 5.905]], "Sn": [[4.668, 1.459, 3.236], [0.791, 8.307, 5.005], [9.566, 10.691, 10.234], [6.975, 0.727, 9.181], [7.551, 4.213, 10.178], [0.819, 0.515, 2.856], [0.327, 7.996, 1.46], [2.444, 3.595, 0.835], [1.114, 4.815, 6.693], [4.336, 8.976, 9.463], [4.133, 4.33, 5.878], [8.614, 8.708, 3.896]], "Zn": [[10.568, 5.362, 10.281], [3.176, 8.731, 2.104], [10.462, 2.495, 0.739], [4.721, 1.397, 0.211], [5.968, 9.402, 1.759], [9.187, 2.658, 7.567], [4.17, 9.665, 4.822], [9.373, 5.67, 7.588], [6.39, 9.126, 6.968], [9.678, 3.029, 4.811], [4.465, 1.124, 6.828], [2.17, 6.409, 9.376], [1.999, 0.175, 0.093], [5.179, 4.267, 2.562], [7.71, 3.436, 2.311], [9.081, 5.866, 4.446], [3.287, 7.33, 6.464], [1.781, 1.818, 5.375], [8.004, 0.738, 2.0], [7.162, 0.635, 5.528], [2.537, 5.812, 3.279], [9.112, 8.851, 7.079], [7.893, 6.51, 1.705], [6.954, 3.707, 5.355], [6.442, 6.301, 7.674]]}}, "structure_relaxed_by_dft": {"cubic_cell_side_angstrom": 10.769, "positions_angstrom": {"In": [[1.51, 2.141, 8.72], [7.97, 7.906, 9.816], [4.473, 3.868, 8.978], [5.421, 6.954, 4.226], [5.052, 6.319, 0.455], [1.796, 9.833, 7.653]], "O": [[5.95, 5.376, 9.389], [8.357, 9.724, 8.737], [3.671, 6.017, 4.888], [9.991, 4.771, 5.84], [0.133, 1.733, 4.271], [0.111, 9.314, 6.705], [4.604, 0.112, 1.712], [1.605, 4.453, 2.358], [9.856, 8.768, 0.03], [8.716, 3.245, 0.709], [6.677, 1.865, 2.817], [4.708, 8.691, 3.223], [8.818, 1.526, 9.068], [9.942, 0.719, 1.496], [3.215, 2.397, 9.931], [5.059, 3.335, 4.294], [0.549, 0.399, 9.451], [10.584, 9.637, 3.699], [1.62, 7.594, 3.117], [5.172, 0.553, 4.972], [1.433, 6.657, 5.949], [7.395, 6.97, 3.707], [6.017, 5.302, 6.031], [3.844, 8.045, 0.355], [4.195, 2.832, 1.676], [9.512, 7.314, 2.456], [3.087, 4.984, 7.613], [8.219, 7.17, 7.768], [6.665, 7.782, 0.728], [2.517, 9.159, 5.668], [5.355, 10.604, 9.931], [7.483, 9.883, 2.87], [2.68, 0.81, 3.815], [6.63, 4.854, 1.262], [7.688, 0.078, 0.216], [0.754, 3.591, 10.318], [0.352, 2.921, 7.263], [2.505, 1.042, 7.05], [7.863, 9.573, 5.643], [1.53, 9.706, 1.531], [5.941, 8.083, 8.652], [5.077, 8.161, 5.965], [4.444, 6.017, 2.44], [6.15, 2.568, 9.874], [9.663, 7.539, 5.16], [8.298, 4.181, 3.906], [4.905, 2.965, 7.134], [0.41, 5.708, 8.382], [3.416, 5.069, 10.473], [1.575, 1.687, 1.286], [8.285, 4.193, 8.3], [8.684, 5.946, 10.551], [2.247, 3.7, 5.383], [6.168, 0.296, 7.363], [1.046, 6.647, 0.215], [2.952, 7.888, 8.317], [2.901, 10.32, 9.322], [8.119, 2.24, 5.891]], "Sn": [[4.643, 1.458, 3.225], [0.795, 8.294, 4.995], [9.552, 10.667, 10.221], [6.965, 0.725, 9.167], [7.533, 4.203, 10.147], [0.824, 0.512, 2.846], [0.332, 7.976, 1.464], [2.434, 3.587, 0.834], [1.108, 4.812, 6.674], [4.327, 8.958, 9.448], [4.121, 4.319, 5.858], [8.599, 8.691, 3.888]], "Zn": [[10.54, 5.348, 10.257], [3.187, 8.736, 2.106], [10.443, 2.495, 0.74], [4.709, 1.396, 0.209], [5.962, 9.392, 1.743], [9.178, 2.636, 7.543], [4.171, 9.647, 4.825], [9.337, 5.657, 7.566], [6.393, 9.105, 6.967], [9.65, 3.02, 4.783], [4.453, 1.117, 6.818], [2.167, 6.393, 9.361], [2.006, 0.169, 0.089], [5.167, 4.269, 2.567], [7.681, 3.427, 2.302], [9.051, 5.858, 4.431], [3.288, 7.301, 6.459], [1.761, 1.81, 5.374], [7.992, 0.74, 2.0], [7.138, 0.63, 5.505], [2.534, 5.807, 3.258], [9.1, 8.84, 7.059], [7.875, 6.485, 1.707], [6.944, 3.7, 5.371], [6.407, 6.305, 7.644]]}}, "run_times": ["melt and quench on the learned potential PET-MAD-S 1.6 (with VASP's single points, to correct its pressure), 6 runs (99 to 101 atoms): 2,148 to 4,367 s each on 16 vCPUs (AMD EPYC, Intel Xeon).", "r²SCAN+rVV10 relaxation in VASP, 6 runs (99 to 101 atoms): 962 to 5,026 s each on 16 vCPUs (AMD EPYC).", "r²SCAN response to a field in VASP, 4 runs (99 to 101 atoms): 1,872 to 5,067 s each on 16 vCPUs (AMD EPYC, Intel Xeon).", "r²SCAN+rVV10 force constants in VASP, 4 runs (99 to 101 atoms): 1,506 to 2,432 s each on 16 vCPUs (AMD EPYC).", "r²SCAN+rVV10 elastic constants in VASP, 6 runs (99 to 101 atoms): 2,260 to 4,070 s each on 16 vCPUs (AMD EPYC, Intel Xeon).", "HSE06 levels in VASP, 4 runs (99 to 101 atoms): 374 to 615 s each on 16 vCPUs (AMD EPYC).", "r²SCAN optical spectrum in VASP, 4 runs (99 to 101 atoms): 1,167 to 2,412 s each on 16 vCPUs (AMD EPYC, Intel Xeon).", "r²SCAN response to a field in VASP (again, by damped steps, as the Born charges had missed their sum rule) (101 atoms): 3,005 s on 16 vCPUs (Intel Xeon)."]}